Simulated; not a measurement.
{"formula": "SbSBr", "space_group": "Pnma", "property": "relaxed structure and ground state", "method": {"name": "BLYP", "program": "dft", "in_general": "The crystal is relaxed with density functional theory in a plane-wave PAW code, using BLYP, a GGA functional, with spin. DFT starts from a learned potential's guess (PET-MAD or PET-OMat) where that lies near the starting structure, and from the starting structure too where the guess goes far. A few collinear magnetic orders are tried wherever a moment survives, and the relaxation keeps the starting symmetry unless such an order lowers it. All this is at 0 K, for perfectly ordered crystals, without zero-point energy, spin–orbit coupling, a Hubbard U or long-range dispersion forces."}, "caution": "Some of these results are doubtful; see the notes after them.", "structure": {"cell": {"a": 9.488, "b": 4.128, "c": 13.003}, "sites": [["Sb", "4c", 0.0429, 0.25, 0.1219], ["S", "4c", 0.3439, 0.25, 0.5056], ["Br", "4c", 0.1134, 0.25, 0.7593]], "relaxed_in": "BLYP", "starting_structure": "a measured one from the Crystallography Open Database", "before_relaxation": {"space_group": "Pnma", "cell": {"a": 8.178, "b": 3.934, "c": 9.7}, "sites": [["Sb", "4c", 0.1231, 0.25, 0.1321], ["S", "4c", 0.337, 0.25, 0.4518], ["Br", "4c", 0.0132, 0.25, 0.6768]]}}, "values": {"volume_Å3_per_atom": 42.44, "density_g_per_cm3": 3.05, "formation_energy_eV_per_atom": -0.434, "band_gap_eV": 1.63, "least_direct_gap_eV": 1.63, "magnetic_order": "none"}, "measured": ["The calculation began from the structure of COD 1521208 (Inushima, Journal of Physics and Chemistry of Solids 60, 587, 1999)."], "notes_on_the_results": {"notes": ["Relaxed SbSBr: space group Pnma, 12 atoms in the primitive cell, 42.44 Å³ per atom, 3.05 g/cm³", "Neighbours: Sb has 3 S (1 at 2.51 and 2 at 2.78 Å) and 2 Br at 2.97 Å [SbS₃Br₂ square pyramid]. S has 3 Sb (1 at 2.51 and 2 at 2.78 Å). Br has 2 Sb at 2.97 Å (88° apart). The shortest Sb–Sb distance is 3.87 Å.", "The strongest bonds, judged by their lengths, form chains, and the shortest contact between those is S–Br at 3.96 Å.", "DFT ends in this structure from a learned potential's guess, which lay near the starting structure.", "Formation energy: −0.434 eV per atom, from rhombohedral Sb (space group R-3m), orthorhombic S₈ (space group Fddd) and solid Br₂ (space group Cmce).", "Magnetism: no moments survive from a start with parallel spins.", "Band gap (BLYP): 1.63 eV, direct, at Γ."], "on_the_method": {"caveats": ["Its layers, chains or molecules are all but unbound in this functional, so its volume probably depends on where the relaxation stopped."]}}, "run_times": {"this_calculation": ["BLYP single point (12 atoms, 36 k-points, spin-polarised): 45 s on 4 vCPUs (Intel Xeon).", "BLYP relaxation, 2 runs (12 atoms): 32 s (20 k-points, 5 steps) and 92 s (36 k-points, 14 steps) on 4 vCPUs (Intel Xeon).", "BLYP relaxation (12 atoms, 84 k-points, 2 steps): 6 s on 16 vCPUs (Intel Xeon).", "BLYP single point with band energies, 2 runs (12 atoms, 20 k-points): 12 s (bands at 4 k-points) and 41 s (bands at 54 k-points) on 4 vCPUs (Intel Xeon).", "Together these used 16 vCPU-minutes."]}}